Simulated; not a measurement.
{"formula": "BaAg2GeSeS3", "space_group": "P1", "property": "Seebeck coefficient against doping and temperature", "of": {"carriers": "holes"}, "method": {"name": "Boltzmann equation at a constant relaxation time, on HSE06's bands with spin–orbit coupling, as our own script fitted them to its levels and r²SCAN's", "program": "The DFT code and BoltzTraP2 26.3.1", "known_error": "In our tests on 16 doped crystals with gaps under 1 eV in r²SCAN, it missed 66 measured coefficients by 20 μV/K in the median, and nine in ten by under 70."}, "notes": ["BoltzTraP2 interpolated the bands from 384 k-points that symmetry leaves distinct, and misses further points near the edges by about 1 meV.", "Each mass is that of one parabolic band with as many holes and the same conductivity or Seebeck coefficient.", "The values without an axis are for grains of all orientations side by side. In so low a symmetry the axes are the conductivity's principal ones, which are found anew at each doping and temperature.", "While one sign of carrier conducts, the coefficient depends on how the relaxation time changes with energy, and not on its length. The second set of values has scattering in proportion to the density of states, which in doped crystals missed measurements by more, nearly always falling short, and sometimes had the wrong sign.", "The highest power factor is sought among the dopings of 10¹⁷ to 10²¹ per cm³ that give the coefficient the carriers' own sign, and leave the Fermi level within 0.5 eV of the gap.", "Doping only moves the Fermi level in the static crystal's bands, which is crude at 10²¹ per cm³. Phonon drag and polarons are left out, and whether the crystal can be so doped or so heated isn't calculated.", "The remaining notes are on the crystal's structure and ground state.", "r²SCAN+rVV10 puts Cu's and Ag's filled d levels too high, so such a compound's gap is typically 0.6 to 1.1 eV too narrow, and can close."], "caution": "Some of these results are doubtful; see the notes after them.", "structure": {"cell": {"a": 6.277, "b": 6.322, "c": 6.339, "alpha": 112.53, "beta": 114.52, "gamma": 100.87}, "sites": [["Ag", "1a", 0, 0, 0], ["Ag", "1a", 0.4023, 0.3737, 0.0019], ["Ba", "1a", 0.2057, 0.6828, 0.5144], ["Ge", "1a", 0.6871, 0.1674, 0.4903], ["Se", "1a", 0.0421, 0.5291, 0.8887], ["S", "1a", 0.3405, 0.1977, 0.4896], ["S", "1a", 0.669, 0.1493, 0.1257], ["S", "1a", 0.7282, 0.8301, 0.5014]], "relaxed_in": "r²SCAN+rVV10", "starting_structure": "a calculated one from the Open Quantum Materials Database"}, "values": {"net_doping_per_cm3": [1e+18, 1e+19, 1e+20, 1e+21], "seebeck_coefficient_microvolt_per_K": {"300 K": [388, 199, 63, null], "600 K": [480, 285, 116, null], "900 K": [536, 339, 158, null]}, "seebeck_coefficient_with_scattering_by_density_of_states_microvolt_per_K": {"300 K": [337, 154, 37, null], "600 K": [427, 234, 75, null], "900 K": [479, 283, 107, null]}, "seebeck_coefficient_by_axis_microvolt_per_K": {"best conducting": {"300 K": [388, 199, 63, null], "600 K": [481, 286, 117, null], "900 K": [536, 340, 160, null]}, "second": {"300 K": [388, 199, 63, null], "600 K": [480, 286, 116, null], "900 K": [535, 339, 158, null]}, "third": {"300 K": [387, 198, 62, null], "600 K": [479, 284, 115, null], "900 K": [534, 338, 157, null]}}, "conductivity_over_relaxation_time_1e18_per_ohm_m_s": {"300 K": [0.065, 0.64, 5.9, null], "600 K": [0.061, 0.61, 5.7, null], "900 K": [0.058, 0.58, 5.5, null]}, "conductivity_over_relaxation_time_by_axis_1e18_per_ohm_m_s": {"best conducting": {"300 K": [0.082, 0.81, 7.5, null], "600 K": [0.078, 0.77, 7.3, null], "900 K": [0.074, 0.74, 7.0, null]}, "second": {"300 K": [0.072, 0.71, 6.5, null], "600 K": [0.068, 0.68, 6.3, null], "900 K": [0.064, 0.64, 6.1, null]}, "third": {"300 K": [0.04, 0.4, 3.6, null], "600 K": [0.038, 0.37, 3.5, null], "900 K": [0.036, 0.35, 3.3, null]}}, "undoped_seebeck_coefficient_microvolt_per_K": {"900 K": -141}, "undoped_seebeck_coefficient_with_scattering_by_density_of_states_microvolt_per_K": {"900 K": -137}, "undoped_seebeck_coefficient_by_axis_microvolt_per_K": {"best conducting": {"900 K": -134}, "second": {"900 K": -52}, "third": {"900 K": -280}}, "undoped_conductivity_over_relaxation_time_1e18_per_ohm_m_s": {"900 K": 0.00043}, "undoped_conductivity_over_relaxation_time_by_axis_1e18_per_ohm_m_s": {"best conducting": {"900 K": 0.00054}, "second": {"900 K": 0.00044}, "third": {"900 K": 0.00031}}, "undoped_carriers_of_each_sign_per_cm3": {"900 K": 3200000000000000.0}, "fermi_level_below_the_valence_band_top_eV": {"300 K": [-0.05, 0.02, 0.16, null], "600 K": [-0.16, -0.03, 0.15, null], "900 K": [-0.29, -0.11, 0.12, null]}, "conductivity_mass_in_electron_masses": {"300 K": [0.44, 0.44, 0.48, null], "600 K": [0.46, 0.46, 0.49, null], "900 K": [0.49, 0.49, 0.52, null]}, "seebeck_mass_in_electron_masses": {"300 K": [0.44, 0.44, 0.46, null], "600 K": [0.45, 0.45, 0.47, null], "900 K": [0.46, 0.46, 0.47, null]}, "highest_power_factor_over_relaxation_time_1e10_W_per_m_K2_s": {"300 K": 2.8, "600 K": 7.8, "900 K": 14}, "doping_at_that_power_factor_per_cm3": {"300 K": 3e+19, "600 K": 7e+19, "900 K": 1e+20}, "seebeck_coefficient_at_that_power_factor_microvolt_per_K": {"300 K": 129, "600 K": 135, "900 K": 138}, "gap_of_these_bands_eV": 1.46}, "ground_state": {"method": "r²SCAN+rVV10", "program": "dft", "energy_above_hull_meV_per_atom": 2, "magnetic_order": "none"}, "notes_on_the_results": {"notes": ["The bands are r²SCAN's, corrected by a fit to HSE06's own levels at 45 k-points. Near the edges the fit misses a point that is left out of it by about 2 meV, on average.", "The bands have a gap of 1.46 eV, against a gap of 0.90 eV in r²SCAN with spin–orbit coupling.", "Within 0.3 eV of their top, the valence bands have maxima at the zone-boundary point k = (0.5, 0.5, −0.5) (one valley). Here k is in the reciprocal axes of the conventional cell. Valleys with a barrier of under 15 meV between them count as one.", "The undoped values hang on the gap, and the coefficient above all on the assumption that electrons and holes have the same relaxation time. At 900 K they hold only for a perfect crystal, since a real one's defects can outnumber so few carriers. At 300 and 600 K the gap is too wide for the sums to give them.", "A null Seebeck coefficient at one doping is where the Fermi level would lie over 0.5 eV beyond the gap, which wasn't calculated."]}, "run_times": {"this_property": ["r²SCAN single point (8 atoms, 4×4×4 k-mesh): 12 s on 4 vCPUs (AMD EPYC).", "r²SCAN single point (8 atoms, 6×6×6 k-mesh): 13 s on 16 vCPUs (AMD EPYC).", "r²SCAN single point with band energies (8 atoms, 5×5×5 k-mesh, bands at 373 k-points): 24 s on 16 vCPUs (AMD EPYC).", "r²SCAN single point with band energies (8 atoms, 5×5×5 k-mesh, bands at 30 k-points): 25 s on 4 vCPUs (AMD EPYC).", "r²SCAN+SOC single point with band energies, 5 runs (8 atoms, 120 k-points): from 21 s (bands at 14 k-points) to 62 s (bands at 80 k-points) on 16 vCPUs, summing to 3.5 min.", "Gaussian-process model of a hybrid's correction to the bands, 3 runs: 1 to 2 s each on 4 vCPUs (AMD EPYC), summing to 5 s.", "HSE06+SOC single point with band energies, 2 runs (8 atoms, 3×3×3 k-mesh, light settings): 86 s (bands at 13 k-points) and 2.4 min (bands at 18 k-points) on 16 vCPUs.", "BoltzTraP2, band interpolation and Boltzmann transport (8 atoms, 6 bands, 384 irreducible k-points): 6 s on 4 vCPUs (AMD EPYC).", "BoltzTraP2, band interpolation and search for valleys (8 atoms, 6 bands, 384 irreducible k-points): 4 s on 4 vCPUs (AMD EPYC).", "Together these used 2.2 vCPU-hours."]}}